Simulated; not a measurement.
{"reaction": "Y(Me-amd)3 + H2O → Y(OH)(Me-amd)2 + HMe-amd", "what": "Exchange of Me-amd in tris(N,N'-dimethylacetamidinato)yttrium with H2O, in the gas", "ligands": {"Me-amd": "N,N'-dimethylacetamidinato", "OH": "hydroxo"}, "about": "Each species is calculated as one uncharged molecule in vacuum, in its lowest form found, whatever its form in a real solid, liquid or vapour. Molecules are chosen to fill series, and some have never been made.", "series": ["Exchange of Me-amd in M(Me-amd)3 with H2O, in the gas", "Exchange of X in YX3 with H2O, in the gas"], "method": {"program": "The DFT code, in Gaussian basis sets, with all electrons and scalar relativity (X2C).", "structures": "Shapes, conformers and spins were searched with the learned potential OrbMol-v2. The lowest few of each spin were then relaxed in PBE0-D3(BJ), which also gave the harmonic vibrations. That used x2c-TZVPPall on C and H, and the energies' basis on other atoms.", "energies": "Single points on those structures, each with a search for lower electronic states, in x2c-TZVPPall (quadruple zeta from K on) with added diffuse functions, and with no counterpoise correction. Open shells are unrestricted, and so is a singlet where that lowers it. Each species has the spin that is lowest in ωB97M-V, which is the main method. ωB97M(2) is a double hybrid.", "thermal_terms": "An ideal gas at 1 bar, of rigid rotors with PBE0-D3(BJ)'s unscaled harmonic vibrations. The entropy of modes under about 100 cm⁻¹ is damped by Grimme's formula. Only one conformer counts, so entropies and free energies of floppy molecules are rough. All the methods share these terms, and the spin–orbit shift.", "charges_and_bond_orders": "Intrinsic charges and spin populations come from the DFT code's own form of intrinsic atomic orbitals, and bond orders are Wiberg–Mayer indices in similar orbitals.", "spin_orbit_coupling": "Its shift is that of self-consistent two-component PBE0, in a triple-zeta basis with spin–orbit core potentials on heavy atoms. A light degenerate radical has its first-order lowering instead, and a free F, Cl or Br atom has its hydride's shift plus that lowering (an atom's from the DFT code's built-in PBE atom)."}, "check_against_measurements": "This reaction counts as unchecked, as the check had too few cases like it. On 30 measured exchange enthalpies (nearly all the mean, per ligand, of replacing all of a centre's halides, methyls or hydrides with HF or water), ωB97M-V is off by a mean of 5 kJ/mol (11%), and passes the marks that were set beforehand.", "check_of_the_search": "Of 139 random reactions that were searched again, with 2.5 times the effort and other random starts, 0 of 263 species and 2 of 32 saddles came out over 4 kJ/mol lower. The largest fall in a barrier was 41 kJ/mol (13%). The reaction enthalpies moved by a mean of 0.1 kJ/mol (0.04%). That leaves out 1 whose repeat hadn't ended.", "products_less_reactants": {"enthalpy_at_298_K_kJ_per_mol": {"ωB97M-V": 16.3, "PBE0-D3(BJ)": 16.2, "r²SCAN-D4": 13.8, "ωB97M(2)": 18.5}, "agreement": "The 4 values agree on its sign. They span 5 kJ/mol, or 29% of ωB97M-V's.", "its_parts_kJ_per_mol": {"ωB97M-V electronic energy": 14.1, "spin–orbit shift": 0.0, "PBE0-D3(BJ) zero-point energy": 6.4, "heating to 298 K": -4.2}, "PBE0-D3(BJ)_entropy_at_298_K_J_per_mol_K": 40, "ωB97M-V_Gibbs_energy_at_1_bar_kJ_per_mol": {"298 K": 4, "500 K": -6, "700 K": -18}, "D3(BJ)_dispersion's_part_of_PBE0's_value_kJ_per_mol": 13.6}, "barrier": {"path": "One step, in the reactant's spin, in which one molecule of the co-reactant binds to the centre, and passes a hydrogen to the leaving ligand's donor atom. No other mechanism was searched, and one may be faster. Any complex of the two reactants isn't calculated here. Where a Lewis acid meets a base such as NH3 or H2O, the barrier from their complex can be higher by 100 kJ/mol or more.", "search": "It's the lowest found in 32 tries with the learned potential OrbMol-v2, refined in PBE0-D3(BJ). Only the potential's own saddle, which lies close by, was followed downhill to both sides.", "check_against_measurements": "This kind of step is unchecked, as the check had no such case. A check on 9 measured activation energies (of β-hydride elimination from alkyls of B, Al and Ga, and of the decay of SiH4, Si2H6 and GeH4) missed its marks, as only 5 gave a saddle in PBE0. With ωB97M-V added for such saddles, 9 of the same cases give one, and ωB97M-V is off by a mean of 10 kJ/mol (6.3%), and most on Si2H6, whose saddle lies under its products. Its changes between like molecules are 83% off, and too few are clear for a verdict.", "notes": ["The saddle lies below the separate reactants, which first bind to each other.", "In enthalpy the saddle lies below the separate products, so parting those takes more than this barrier."], "from_the_separate_reactants_to_the_saddle_without_tunnelling": {"enthalpy_at_298_K_kJ_per_mol": {"ωB97M-V": -57.8, "PBE0-D3(BJ)": -60.9, "r²SCAN-D4": -69.8, "ωB97M(2)": -55.6}, "agreement": "The 4 values agree on its sign. They span 14 kJ/mol, or 25% of ωB97M-V's.", "its_parts_kJ_per_mol": {"ωB97M-V electronic energy": -51.7, "spin–orbit shift": 0.0, "PBE0-D3(BJ) zero-point energy": -0.5, "heating to 298 K": -5.6}, "PBE0-D3(BJ)_entropy_at_298_K_J_per_mol_K": -153, "ωB97M-V_Gibbs_energy_at_1_bar_kJ_per_mol": {"298 K": -12, "500 K": 20, "700 K": 51}, "D3(BJ)_dispersion's_part_of_PBE0's_value_kJ_per_mol": -20.2}, "saddle_in_PBE0-D3(BJ)": {"imaginary_wavenumber_cm⁻¹": 718, "breaking": [{"bond": "O–H", "length_Å": 1.181, "order": 0.43}, {"bond": "Y–N", "length_Å": 2.715, "order": 0.15}], "forming": [{"bond": "N–H", "length_Å": 1.302, "order": 0.4}, {"bond": "Y–O", "length_Å": 2.304, "order": 0.4}], "moving_hydrogen's_intrinsic_charge_e": 0.34, "centre's_intrinsic_charge_e": 1.32, "atoms_Å": "Y 0.000 0.000 0.000; C 2.422 -2.220 1.581; N 1.919 -1.265 0.640; C 2.708 -0.644 -0.218; C 4.193 -0.853 -0.287; N 2.096 0.214 -1.024; C 2.840 1.011 -1.955; H 2.859 -3.111 1.108; H 1.596 -2.572 2.203; H 3.182 -1.810 2.263; H 4.711 0.062 0.012; H 4.496 -1.066 -1.314; H 4.527 -1.665 0.354; H 3.328 0.414 -2.738; H 2.161 1.702 -2.455; H 3.622 1.619 -1.479; C 2.240 2.199 2.240; N 0.949 1.635 1.949; C 0.361 0.758 2.766; C 0.899 0.493 4.140; N -0.668 0.107 2.275; C -1.403 -0.821 3.094; H 3.000 1.433 2.425; H 2.230 2.882 3.099; H 2.562 2.775 1.372; H 1.490 -0.427 4.131; H 0.084 0.348 4.848; H 1.534 1.302 4.492; H -2.140 -1.328 2.470; H -1.948 -0.323 3.906; H -0.771 -1.595 3.546; C -1.331 -3.352 0.108; N -1.240 -1.985 -0.314; C -1.800 -1.558 -1.433; C -2.619 -2.430 -2.340; N -1.572 -0.283 -1.721; C -2.095 0.307 -2.918; H -0.922 -4.063 -0.621; H -0.753 -3.477 1.026; H -2.358 -3.668 0.335; H -2.115 -2.542 -3.303; H -2.790 -3.418 -1.920; H -3.584 -1.960 -2.541; H -1.768 1.346 -2.973; H -1.750 -0.189 -3.836; H -3.194 0.314 -2.950; O -0.341 2.279 -0.032; H 0.236 2.152 0.990; H -1.175 2.735 0.070"}}, "rates": {"method": "Transition-state theory for this one path, with no tunnelling or recrossing, for a free precursor molecule in 100 Pa of the co-reactant. It's capped where the step or its reverse would outrun the collisions of hard spheres 5 Å across. Where the two bind by over about 90 kJ/mol, most of the precursor can be held as their complex, and reacts more slowly than this. It's the forward rate alone, in the high-pressure limit, so a small molecule at a reactor's pressure can be far slower, and a surface far faster. The rates aren't checked against measurements, and an error of 10 kJ/mol changes one 8-fold at 300 °C. The methods share their entropies, whose error can be tenfold too, and isn't in the spread.", "200 °C": "In every method it's at the cap that the reactants' meeting sets, 10^7.0 per s, so the energies don't limit it.", "300 °C": "In every method it's at the cap that the reactants' meeting sets, 10^6.9 per s, so the energies don't limit it.", "400 °C": {"log10_of_the_rate_per_s": {"ωB97M-V": 6.5, "PBE0-D3(BJ)": 6.8, "r²SCAN-D4": 6.9, "ωB97M(2)": 6.4}, "spread_across_methods_in_powers_of_ten": 0.5, "at the cap that the reactants' meeting sets": ["r²SCAN-D4"], "in_ωB97M-V": {"set_by": "the saddle", "ΔH_kJ_per_mol": -56, "log10_of_the_prefactor_of_exp(−ΔH/RT)_per_s": 2.2}}}, "species": [{"species": "Y(Me-amd)3", "name": "tris(N,N'-dimethylacetamidinato)yttrium", "formula": "C12H27N6Y", "spin": "singlet", "starts_relaxed": {"by the learned potential": 32, "by DFT, until clearly higher": 1}, "in_PBE0-D3(BJ)": {"bonds_to_the_centre": [{"ligand": "Me-amd", "count": 3, "binds": "by 2 of its 2 possible donor atoms", "distances_Å": {"Y–N": [2.348, 2.352]}, "sum_of_those_bonds'_orders": 0.86, "ligand's_intrinsic_charge_e": -0.45}], "angles_degrees": {"N–Y–N": [57, 100, 101, 102, 111, 112, 143, 144]}, "centre's_charge_e": {"intrinsic": 1.34, "Bader": 2.23}, "dipole_moment_D": 0.02, "highest_filled_level_eV": -5.34, "orbital_gap_eV": 5.02, "zero_point_energy_kJ_per_mol": 1027.3, "entropy_at_298_K_J_per_mol_K": 752, "strongest_harmonic_infrared_bands_[cm⁻¹,km/mol]": [[1250, 403], [1437, 287], [1527, 242], [1602, 1205], [2979, 727]], "atoms_Å": "Y 0.000 0.000 0.000; C 2.388 -2.529 0.993; N 1.851 -1.431 0.240; C 2.521 -0.875 -0.758; C 3.885 -1.325 -1.193; N 1.903 0.127 -1.371; C 2.529 0.814 -2.463; H 2.551 -3.430 0.388; H 1.680 -2.797 1.779; H 3.337 -2.290 1.491; H 4.589 -0.491 -1.135; H 3.857 -1.643 -2.237; H 4.264 -2.145 -0.589; H 2.780 0.152 -3.303; H 1.844 1.570 -2.849; H 3.453 1.334 -2.173; C 0.739 3.308 1.264; N 0.250 1.959 1.279; C -0.316 1.433 2.355; C -0.501 2.181 3.643; N -0.722 0.176 2.228; C -1.347 -0.505 3.324; H 1.514 3.497 2.018; H -0.051 4.057 1.408; H 1.192 3.508 0.292; H -0.004 1.649 4.458; H -1.562 2.228 3.897; H -0.109 3.193 3.596; H -1.639 -1.506 3.003; H -2.258 -0.006 3.681; H -0.684 -0.626 4.192; C -2.025 -2.873 -0.851; N -1.587 -1.507 -0.862; C -2.209 -0.579 -1.575; C -3.411 -0.858 -2.429; N -1.698 0.642 -1.489; C -2.281 1.732 -2.216; H -2.018 -3.340 -1.845; H -1.347 -3.456 -0.226; H -3.033 -3.002 -0.434; H -3.210 -0.570 -3.463; H -3.702 -1.905 -2.407; H -4.255 -0.253 -2.091; H -1.742 2.650 -1.979; H -2.230 1.601 -3.306; H -3.336 1.906 -1.961"}}, {"species": "H2O", "name": "water", "formula": "H2O", "smiles": "O", "spin": "singlet"}, {"species": "Y(OH)(Me-amd)2", "name": "bis(N,N'-dimethylacetamidinato)(hydroxo)yttrium", "formula": "C8H19N4OY", "spin": "singlet", "starts_relaxed": {"by the learned potential": 32, "by DFT, until clearly higher": 1}, "in_PBE0-D3(BJ)": {"bonds_to_the_centre": [{"ligand": "OH", "count": 1, "distances_Å": {"Y–O": 2.023}, "bond_order": 0.94, "relaxed_force_constant_N_per_m": 292, "ligand's_intrinsic_charge_e": -0.47}, {"ligand": "Me-amd", "count": 2, "binds": "by 2 of its 2 possible donor atoms", "distances_Å": {"Y–N": [2.336, 2.341]}, "sum_of_those_bonds'_orders": 0.87, "ligand's_intrinsic_charge_e": -0.44}], "angles_degrees": {"N–Y–N": [57, 99, 100, 128, 130], "N–Y–O": [115, 116]}, "centre's_charge_e": {"intrinsic": 1.36, "Bader": 2.24}, "dipole_moment_D": 2.37, "highest_filled_level_eV": -5.5, "orbital_gap_eV": 5.12, "zero_point_energy_kJ_per_mol": 717.7, "entropy_at_298_K_J_per_mol_K": 621, "strongest_harmonic_infrared_bands_[cm⁻¹,km/mol]": [[601, 212], [1252, 187], [1437, 268], [1596, 945], [2985, 450]], "atoms_Å": "Y 0.000 0.000 0.000; O 1.704 -0.442 -0.998; H 2.505 -0.643 -1.467; C -2.622 -2.380 -0.707; N -1.910 -1.133 -0.740; C -2.422 -0.054 -1.316; C -3.762 -0.037 -1.991; N -1.673 1.041 -1.255; C -2.135 2.273 -1.828; H -2.798 -2.801 -1.705; H -3.592 -2.311 -0.199; H -2.029 -3.112 -0.157; H -4.221 -1.021 -2.027; H -4.435 0.642 -1.462; H -3.663 0.344 -3.009; H -1.400 3.055 -1.636; H -3.087 2.617 -1.403; H -2.266 2.218 -2.917; C -0.247 -1.726 3.160; N -0.054 -0.630 2.253; C 0.091 0.615 2.685; C 0.091 0.988 4.139; N 0.236 1.539 1.743; C 0.387 2.922 2.095; H -1.143 -1.620 3.784; H 0.607 -1.886 3.830; H -0.372 -2.645 2.584; H 1.013 1.516 4.388; H -0.732 1.676 4.346; H -0.005 0.124 4.789; H 1.291 3.118 2.687; H -0.465 3.319 2.663; H 0.469 3.518 1.185"}}, {"species": "HMe-amd", "name": "N,N'-dimethylacetamidine", "formula": "C4H10N2", "smiles": "CN=C(C)NC", "spin": "singlet"}], "run_times": ["search over shapes, conformers and spins, with the learned potential OrbMol-v2, 4 runs (3 to 46 atoms): 13 to 490 s each on 4 vCPUs (AMD EPYC).", "PBE0-D3(BJ) relaxations and vibrations, in the DFT code (46 atoms): 677 s on 32 vCPUs (Intel Xeon).", "single points in four functionals, with PBE0's charges and bond orders, in the DFT code, 2 runs (46 to 49 atoms): 305 to 587 s each on 32 vCPUs (AMD EPYC, Intel Xeon).", "PBE0-D3(BJ) relaxations and vibrations, in the DFT code, 2 runs (3 to 16 atoms): 7 to 44 s each on 4 vCPUs (AMD EPYC).", "single points in four functionals, with PBE0's charges and bond orders, in the DFT code, 2 runs (3 to 16 atoms): 13 to 51 s each on 4 vCPUs (AMD EPYC).", "PBE0-D3(BJ) relaxations and vibrations, in the DFT code (33 atoms): 459 s on 16 vCPUs (AMD EPYC).", "single points in four functionals, with PBE0's charges and bond orders, in the DFT code (33 atoms): 457 s on 16 vCPUs (Intel Xeon).", "PBE0 single points without and with spin–orbit coupling, in the DFT code, 3 runs (33 to 49 atoms): 37 to 97 s each on 16 vCPUs (AMD EPYC).", "PBE0 single points without and with spin–orbit coupling, in the DFT code, 2 runs (3 to 16 atoms): 3 to 6 s each on 4 vCPUs (AMD EPYC).", "search for the saddle point, with the learned potential OrbMol-v2 (49 atoms): 1,459 s on 4 vCPUs (Intel Xeon).", "PBE0-D3(BJ) saddle search and vibrations, in the DFT code (49 atoms): 995 s on 32 vCPUs (Intel Xeon)."]}